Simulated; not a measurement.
{"formula": "Ca(OH)2", "space_group": "P-3m1", "property": "one free layer's structure and bands, and the energy to peel it off the crystal", "method": {"name": "r²SCAN+rVV10, with HSE06 for the gap that is marked so", "program": "dft", "known_error": "In our tests its exfoliation energies lay within the wide scatter of measurements for three crystals and 35% under the one measurement for a fourth, the gaps of 11 monolayers were on average a fifth narrower than tunnelling spectra give on a substrate (which itself narrows them), and the ionisation energies of three dichalcogenides were within 0.15 eV of the usual values on a substrate, so that with the narrow gaps their affinities came out 0.4 to 0.6 eV too large, while wide-gap BN's ionisation energy was 1.5 eV too small. Those tests were all without HSE06."}, "notes": ["The layer's values leave out spin–orbit coupling.", "The shortest contact between the crystal's layers is H–H.", "The layer was relaxed with about 14 Å of vacuum between its images, keeping its symmetry, and wasn't tested for distortions or unstable vibrations. Its cell is converged to about 0.3% by its stress, with any steps made between relaxations in fixed cells.", "The space group and the ground state are the bulk crystal's, as are the sizes of the errors in the later notes, though their warnings about the method hold for the layer too.", "The remaining notes are on the crystal's structure and ground state.", "The gap in r²SCAN+rVV10 is typically 20 to 30% too narrow, by our tests."], "caution": "Some of these results are doubtful; see the notes after them.", "values": {"exfoliation_energy_meV_per_Å2": 29.3, "exfoliation_energy_meV_per_atom": 65, "layer_band_gap_eV": 4.45, "layer_gap_is_direct": true, "layer_valence_top_at": "Γ", "layer_conduction_bottom_at": "Γ", "layer_band_gap_hse06_eV": 5.2, "layer_ionisation_energy_eV": 5.23, "layer_electron_affinity_eV": 0.78, "layer_magnetic_order": "none", "layer_thickness_between_outermost_nuclei_Å": 4.18, "layer_strain_when_freed_percent": 0.3, "layer_spacing_in_the_crystal_Å": 4.76, "shortest_contact_between_layers_Å": 2.13}, "structure": {"free_layer": {"layer_group_in_its_standard_setting": "p-3m1", "cell": {"a": 3.579, "b": 3.579, "gamma": 120.0}, "columns": ["element", "x", "y", "height_Å"], "atoms": [["Ca", 0.0, 0.0, 0.0], ["O", 0.3333, 0.6667, -1.133], ["O", 0.6667, 0.3333, 1.133], ["H", 0.3333, 0.6667, -2.092], ["H", 0.6667, 0.3333, 2.092]], "relaxed_in": "r²SCAN+rVV10"}, "bulk_crystal": {"cell": {"a": 3.568, "c": 4.761}, "sites": [["Ca", "1a", 0, 0, 0], ["O", "2d", "1/3", "2/3", 0.2403], ["H", "2d", "1/3", "2/3", 0.4426]], "relaxed_in": "r²SCAN+rVV10", "starting_structure": "a measured one from the Crystallography Open Database"}}, "ground_state": {"method": "r²SCAN+rVV10", "program": "dft", "energy_above_hull_meV_per_atom": 0, "magnetic_order": "none"}, "notes_on_the_results": {"notes": ["In our tests on Mg(OH)₂ and LiOH, two hydroxides whose layers, like these, form no hydrogen bonds, r²SCAN+rVV10 gave about twice the RPA's exfoliation energy.", "Where the edges lie is less sure than the gap, since other valleys may come close.", "In HSE06, by the DFT code, at the same positions and without spin–orbit coupling, the layer's gap is 5.20 eV, direct or nearly so. The crystal's gap in HSE06 is 6.13 eV.", "The lowest empty level lies so near the vacuum's that it may be a diffuse state, which spreads out from the layer's faces. Its depth, and so the gap and the affinity, can depend much on the functional."]}, "run_times": {"this_property": ["r²SCAN+rVV10 single point, 7 runs (5 atoms): from 3 s to 6 s (both of those: 294 k-points) on 4 vCPUs (AMD EPYC), summing to 33 s.", "r²SCAN+rVV10 relaxation in a fixed cell, 4 runs (5 atoms): from 6 s (49 k-points, cell with vacuum, 5 steps) to 7 s (294 k-points, 4 steps) on 4 vCPUs (AMD EPYC), summing to 25 s.", "r²SCAN+rVV10 single point with band energies, 2 runs (5 atoms, 49 k-points, cell with vacuum): 6 s (bands at 3 k-points) and 8 s (bands at 38 k-points) on 4 vCPUs (AMD EPYC).", "HSE06 single point with band energies (5 atoms, 27 k-points, bands at 1 k-point, cell with vacuum): 7 s on 16 vCPUs (AMD EPYC).", "HSE06 single point (5 atoms, 108 k-points): 6 s on 16 vCPUs (AMD EPYC).", "Together these used 8.3 vCPU-minutes."]}}